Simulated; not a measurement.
{"formula": "Cd2MnI6", "space_group": "P-31m", "property": "magnetocrystalline anisotropy and orbital moments", "method": {"name": "r²SCAN with spin–orbit coupling, in the projected form, by second variation", "program": "dft", "known_error": "On insulators with first-row d³ or high-spin d⁵ ions in our tests, it missed the measured anisotropy by up to 0.35 meV per magnetic atom. On eight of those in the DFT code, second variation missed by up to 0.13 meV, which was half of that crystal's measured value, and gave the wrong sign for one with a tiny anisotropy. r²SCAN has no unique form for spins that can tilt. On 60 random magnets with small cells, in the DFT code but with older PAW data and coarser k-meshes, the spin–orbit part in its multicollinear form, which we trust less, differed from the projected form's by a median of 21%, and had the other sign for 6. In the projected form, second variation came within 10% of self-consistent runs for 56 of the 58 of those that had both."}, "notes": ["These values belong to the calculated collinear order, which may well not be the real one, and another order would have others.", "Spin–orbit coupling is added to the collinear state by second variation. In r²SCAN the spin moments within atomic spheres are Mn ±4.57 μB. This calculation leaves out the U, so its moments and gap differ from the ground state's. Without spin–orbit coupling, and on a rough k-mesh, the gap is about 2.5 eV.", "The anisotropy is for 0 K, and includes the dipolar energy. We haven't tested the orbital moments against measurements.", "The remaining notes are on the crystal's structure and ground state.", "In our tests on five chlorides and bromides, the gap in r²SCAN with a U was up to 1.5 eV too narrow.", "With spin–orbit coupling a gap in r²SCAN+U+rVV10 is usually too narrow, so it needn't be nearer the real one than the gap without.", "r²SCAN+U+rVV10 can choose the wrong magnetic order, or give one to a crystal that really has none."], "caution": "The crystal's structure or ground state is in some doubt; see the notes after the results.", "structure": {"cell": {"a": 7.299, "c": 6.882}, "sites": [["Cd", "2c", "1/3", "2/3", 0], ["Mn", "1a", 0, 0, 0], ["I", "6k", 0.3264, 0, 0.2473]], "relaxed_in": "r²SCAN+U+rVV10 (U = 1.7 eV on Mn)", "starting_structure": "a calculated one, made by putting other elements into a structure from the Materials Project or the Crystallography Open Database and relaxing it with the learned potential PET-OMat"}, "values": {"anisotropy_constant_MJ_per_m3": 0.023, "anisotropy_energy_meV_per_magnetic_atom": 0.045, "easy_axis": "[0.94 0 1]", "hard_axis": "[120]", "direction_is_clear_of_the_known_error": false, "orbital_moments_μB": {"spins along [0.94 0 1]": {"Mn": 0.026}, "spins along [−0.94 0 1]": {"Mn": 0.026}}}, "ground_state": {"method": "r²SCAN+U+rVV10", "program": "dft", "energy_above_hull_meV_per_atom": 2, "magnetic_order": "antiferromagnetic"}, "notes_on_the_results": {"notes": ["In the calculated order, spins are parallel out to 6.88 Å, and opposed in 2/3 of the Mn–Mn pairs at 7.30 Å and in 2/3 at 10.03 Å. The real crystal's pattern can be another.", "The easiest direction comes out as [0.94 0 1]. Spins along [−0.94 0 1] cost 0.045 meV per magnetic atom more, and along [120], the hardest, 0.087. The barrier between the first two is K = 0.0226 MJ/m³, to within about 0.0001 from the k-points and their smearing. K is less than semilocal functionals usually miss by in an insulator, so which direction is easier isn't settled. The order has less symmetry than the crystal, and this is for the domain whose spins are reversed by the shortest step along [110] and kept by that along a.", "In meV per magnetic atom, the energy along [−0.94 0 1] less that along [0.94 0 1] is made of +0.045 from spin–orbit coupling in second variation and +0.000 from the dipolar fields between the atoms (without a sample's shape). Half the change in each element's spin–orbit energy is Cd +0.002, Mn +0.000, I +0.037. That splits what two elements cause together equally between them, and would add up to the first part if second order were exact.", "Orbital moments are means over a site's atoms, projected on orthogonalised (Löwdin) atomic orbitals, in second variation, and positive where parallel to the atom's spin.", "The dipolar part is summed over the spin density of the run without spin–orbit coupling. It leaves out each atom's field on itself, taking an atom to be all the points that lie nearest to it.", "In its projected form, r²SCAN sees the spin density only along the direction that is being tested, so a tilt of the spins away from that direction has no exchange field.", "The finest k-mesh has 144 points, with a smearing of 0.05 eV. The directions are compared by their free energies at that smearing. The PAW data and the cutoff, of 528 eV, are the defaults of the DFT code.", "The remaining notes are on the crystal's structure and ground state.", "The ground state's band edges weren't searched for again with spin–orbit coupling, so its gap with that may be too wide."]}, "run_times": {"this_property": ["r²SCAN single point (18 atoms, 18 k-points, spin-polarised): 27 s on 8 vCPUs (Intel Xeon).", "NumPy and SciPy, dipolar sum over the spin density: 14 s on 8 vCPUs (Intel Xeon).", "r²SCAN single point with force-theorem magnetic anisotropy, continued from the converged state, 2 runs (18 atoms, 18 k-points, spin-polarised): 94 s and 5.2 min (144-point k-mesh for the non-self-consistent bands) on 8 vCPUs (Intel Xeon).", "Together these used 60 vCPU-minutes."]}}